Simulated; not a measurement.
{"formula": "CaMg3Ga", "space_group": "P2_1/m", "property": "orbital make-up of the electronic states", "method": {"name": "r²SCAN, with Löwdin's projections of the states", "program": "our DFT code", "known_error": "In our tests on 61 crystals, our DFT code and VASP agreed within 0.05 eV on a centre and 1 point on a share nine times in ten, but another choice of orbitals often changes a share by 10 to 60% of itself, and typically moves a centre by 0.1 eV, or by 0.3 for an early metal's d and 0.7 for a metal's p."}, "notes": ["Our DFT code projects the states on free atoms' orbitals, made orthogonal by Löwdin's method, and our own script averages over energy, so counts and shares are approximate.", "A shell's centre is the mean energy of the middle 80% of its filled states, over all its element's atoms, and its marks are the means around their 10% and 90% points. Its count includes its share of the bonds, so a formally empty shell has one too.", "Energies are from the Fermi level, and states are counted down to −17 eV. A shell may have gaps between its marks, so its centre is a mean and needn't be a level. Weight in a distant band can pull a mark far out, and the centre too.", "Densities of states are of both spins, and are converged to about 5%, except beside narrow peaks and in dips. Those at the Fermi level are averaged over about 0.1 eV, so beside a steep edge they take in its tail.", "The empty d shell of Ca is projected on for the shares, and not for the counts.", "The d shell of Ca is wide enough to take in part of the neighbours' states, so its weight at the Fermi level can be too high."], "caution": "Some of these results are doubtful; see the notes after them.", "values": {"filled_shells": {"Ga 4s": {"electrons_per_atom": 1.7, "centre_eV": -6.29, "lower_mark_eV": -7.8, "upper_mark_eV": -2.5}, "Ga 4p": {"electrons_per_atom": 3.9, "centre_eV": -2.04, "lower_mark_eV": -4.1, "upper_mark_eV": -0.4}}, "states_at_the_fermi_level_per_eV_per_atom": 0.43, "mean_states_per_eV_per_atom_in_ranges_from_the_fermi_level": {"−1.5 to 0 eV": 0.49, "−0.3 to 0 eV": 0.47, "0 to 0.3 eV": 0.4, "0 to 1.5 eV": 0.43}, "shares_at_the_fermi_level_percent": {"Ga 4p": 31, "Ca 3d": 26, "Ga 4s": 1, "the rest": 42}, "states_at_the_fermi_level_per_eV_per_atom_of_its_element": {"Ca 3d": 0.56, "Ga 4s": 0.021, "Ga 4p": 0.66}}, "structure": {"cell": {"a": 7.377, "b": 4.363, "c": 7.978, "beta": 106.2}, "sites": [["Ca", "2e", 0.1931, 0.25, 0.1758], ["Mg", "2e", 0.092, 0.25, 0.6452], ["Mg", "2e", 0.6505, 0.25, 0.4743], ["Mg", "2e", 0.6577, 0.25, 0.1028], ["Ga", "2e", 0.4885, 0.25, 0.748]], "relaxed_in": "r²SCAN", "starting_structure": "a calculated one from the Alexandria database"}, "ground_state": {"method": "r²SCAN", "program": "our DFT code", "energy_above_hull_meV_per_atom": 29, "magnetic_order": "none"}, "notes_on_the_results": {"notes": ["Within 1.5 eV of the Fermi level the density of states, per eV and atom and averaged over about 0.1 eV, is highest (0.60) at +1.35 eV. Within 1.5 eV of the Fermi level it is lowest (0.35) at +0.75 eV.", "The rest of the states lies in shells that aren't named, such as most elements' outer s, or in no orbital, as between the atoms. At the Fermi level it is so large that the named shells are a poor description. Most metals' empty p shells aren't projected on, so their neighbours' counts and shares take in part of that weight."]}, "run_times": {"this_property": ["Our DFT code, r²SCAN single point with density of states, 2 runs (10 atoms, 200 k-points, 1,350-point k-mesh for the density of states): 29 to 38 s each on 16 vCPUs (AMD EPYC).", "Of these, the runs added for the analysis of the shells (methods run: r²SCAN) used 7.7 vCPU-minutes.", "Of these, the runs added for the analysis of the Fermi level (methods run: r²SCAN) used 10 vCPU-minutes.", "A calculation may also rest on runs that weren't added for it."]}}